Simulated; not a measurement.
{"formula": "NiCuSn2", "space_group": "P-3m1", "property": "Mössbauer parameters", "of": {"nucleus": "119Sn"}, "method": {"name": "r²SCAN", "program": "dft", "known_error": "In our tests its isomer shifts missed 27 measured ones by 0.12 mm/s on average, and its splittings were typically a quarter off, and too large for tin(II)."}, "notes": ["The parameters are for atoms at rest. Velocities are for the γ ray of 23.87 keV. The splitting has the sign of eQVzz, for the excited level's tabulated quadrupole moment Q of −132 mb (Stone, IAEA, INDC(NDS)-0833, 2021).", "The isomer shift is against CaSnO₃ or SnO₂, from the density at the nucleus by a straight line that is fitted to the measured shifts of 27 sites. How well it ranks similar crystals hasn't been tested.", "Spin–orbit coupling is left out, which can move the gradients at and beside Sn. In our tests it moved some heavy elements' by next to nothing, and Bi's in Bi₂Se₃ by over half.", "The remaining notes are on the crystal's structure and ground state.", "r²SCAN puts grey tin, the reference for Sn, about 0.1 eV per atom too far below white tin, the metal (against the real difference in Mehl et al., arXiv:2010.07168). So a metal's formation energy can be about 0.1 eV too high for each Sn atom, as our fit to measured intermetallics also finds, with a wide scatter. That changes its energy above the hull only where elemental Sn is a competing phase."], "structure": {"cell": {"a": 4.021, "c": 5.06}, "sites": [["Ni", "1a", 0, 0, 0], ["Cu", "1b", 0, 0, 0.5], ["Sn", "2d", "1/3", "2/3", 0.2332]], "relaxed_in": "r²SCAN", "starting_structure": "a guess, made by putting other elements into another crystal's structure, and relaxing or resizing it with learned potentials"}, "values": {"sites": {"Sn": {"isomer_shift_mm_per_s": 1.92, "quadrupole_splitting_mm_per_s": -0.67, "Vzz_1e21_V_per_m2": 8.14, "asymmetry": 0, "Vzz_axis": "along c"}}}, "ground_state": {"method": "r²SCAN", "program": "dft", "energy_above_hull_meV_per_atom": 11, "magnetic_order": "none"}, "notes_on_the_results": {"notes": ["By Löwdin's projections, Sn's valence shell holds 1.55 s and 2.80 p electrons, of which the p orbital along the axis of Vzz holds 0.87 electrons, and the two across it 0.97 each on average. These counts move charge from anions to cations, so they compare only between sites with like neighbours, and to about 0.03 electron. In our tests an imbalance of under 0.2 electron followed the gradient poorly. In a few test crystals an s electron was worth about +3.6 mm/s of shift, and a p electron −0.4."]}, "run_times": {"this_property": ["r²SCAN single point with electric field gradients (4 atoms, 16,896 k-points): 32 s on 16 vCPUs (AMD EPYC).", "r²SCAN single point with electric field gradients (4 atoms, 6,174 k-points): 32 s on 4 vCPUs (AMD EPYC).", "r²SCAN single point (4 atoms, 3,757 k-points): 31 s on 4 vCPUs (AMD EPYC).", "Together these used 13 vCPU-minutes."]}}